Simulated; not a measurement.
{"formula": "NiRh3Ga2", "space_group": "P4/mmm", "property": "optical response and colour of a metal", "method": {"name": "r²SCAN", "program": "dft", "known_error": "In our tests on 21 metals, its reflectance near 633 nm missed the measured one by 4 percentage points in the median, but by 19 to 28 in copper, TiN and AuAl₂, and in an earlier test by 38 in VN."}, "notes": ["The spectrum is that of independent particles, without local fields or spin–orbit coupling. The free electrons' damping isn't calculated, but taken as 0.1 eV. The transitions between bands are smeared by 0.1 eV, and their lifetimes, which would smooth peaks and dips, are left out.", "A reflectance is a flat surface's at normal incidence, and the colour is that of its mirror reflection in daylight. They and ε are means over polarisations. The film is free-standing and has that mean ε, and the sunlight is AM1.5G. The sphere is far smaller than the wavelength, and a value for a range is a mean over photon energy.", "These are the figures of the magnetic order that is given, and can change much with that order. The plasma energy and colour can be far off if the moments are false.", "The lowest plasmon is taken as the first energy at which ε₁ rises through zero with an ε₂ under 2, or under 5 if that zero is sharp. The strongest peak of energy loss can lie far higher. Over 8 eV ε₁ often grazes zero, so the plasmon can be many eV wide, and another zero could have counted. Its energy hasn't been tested against measurement.", "The remaining notes are on the crystal's structure and ground state.", "r²SCAN can give a metal moments that are too large, or that the real one lacks, and can choose the wrong order."], "values": {"unscreened_plasma_energy_of_free_electrons_eV": 4.23, "least_unscreened_plasma_energy_over_polarisations_eV": 3.75, "polarisation_of_plasmon_and_onset": "across c", "lowest_plasmon_eV": 19.24, "interband_onset_eV": null, "reflectance_percent": {"450 nm": 58, "550 nm": 59, "633 nm": 62, "650 nm": 62}, "permittivity_at_633_nm": {"ε1": -1.1, "ε2": 32}, "interband_ε2": {"0.5 eV": 29, "0.75 eV": 25, "1 eV": 29, "1.25 eV": 25, "1.5 eV": 28, "2 eV": 30, "3 eV": 13, "5 eV": 5.4}, "plasmonic_quality_−ε1/ε2_at_633_nm": 0.03, "colour_CIELAB": {"L*": 82, "a*": 0, "b*": 2, "C*": 2}, "sunlight_absorbed_by_an_opaque_piece_percent": 42, "daylight_through_a_10_nm_film_percent": 17, "width_of_hyperbolic_range_eV": 0.0, "absorption_of_a_small_sphere_in_water_um2_per_um3": {"400 to 700 nm": 13, "700 to 1350 nm": 4.1}, "mean_interband_ε2_from_800_to_2500_nm": 27}, "structure": {"cell": {"a": 2.989, "c": 8.843}, "sites": [["Ni", "1a", 0, 0, 0], ["Rh", "1d", 0.5, 0.5, 0.5], ["Rh", "2h", 0.5, 0.5, 0.1645], ["Ga", "2g", 0, 0, 0.3263]], "relaxed_in": "r²SCAN", "starting_structure": "a calculated one from the Alexandria database"}, "ground_state": {"method": "r²SCAN", "program": "dft", "energy_above_hull_meV_per_atom": 52, "magnetic_order": "ferromagnetic"}, "notes_on_the_results": {"notes": ["The free electrons' plasma energy is 4.23 eV (4.4 across c and 3.8 along c). The plasmon is given for light polarised across c, where the crystal conducts best. That polarisation's ε₁ first rises through zero at 0.85 eV, but with an ε₂ of 28 that is too damped to count as a plasmon. The lowest zero that is sharp, or has little loss, is the plasmon at 19.24 eV.", "Up to 8 eV, the mean ε₂ of the transitions between bands has local peaks of 35 at 1.8 eV and 8.3 at 6.6 eV. For light polarised across c, the ε₂ of the transitions between bands is already over 1 at 0.3 eV, the lowest energy that is looked at, so no onset is given. A clear window, in which it stays under 1 just above the plasmon, is looked for only where the plasmon lies under 5 eV.", "At 633 nm, by axis, ε is 0.34 + 33i across c and −3.9 + 30i along c.", "Between 0.5 and 5 eV, a small sphere of it in water absorbs with its most prominent peak at 4.94 eV, where its cross-section for each volume is 70 μm² per μm³ and ε is −0.29 + 5.6i. The sphere's plasmon needs ε₁ near −3.5 and a small ε₂.", "From 7.22 eV to 7.56 eV, ε₁ is negative for one polarisation and positive for another, and that is the widest of several such stretches. But to count as hyperbolic it has to be larger in size than ε₂ in both, and no such range is 0.05 eV wide. Within that stretch it comes nearest at 7.48 eV, where ε is 0.84 + 6.8i across c and −0.12 + 6.3i along c.", "The remaining notes are on the crystal's structure and ground state.", "The crystal lies 52 meV per atom above another structure of this formula, one built by analogy with a form of TmRh₃Ga₂, in space group P-3m1."]}, "run_times": {"this_property": ["r²SCAN single point with independent-particle optics (6 atoms, 1,152 k-points, 96 bands, k·p interpolation between the k-points, spin-polarised): 5.3 min on 4 vCPUs (Intel Xeon)."]}}